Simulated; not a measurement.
{"formula": "Na2VO2(PO4)", "space_group": "P2_1/c", "property": "effective masses", "method": {"name": "r²SCAN without spin–orbit coupling or phonons, as the bare bands' conductivity masses, averaged over each edge's carriers at 300 K", "program": "The DFT code and BoltzTraP2 26.3.1"}, "notes": ["A carrier's mass is the harmonic mean over directions.", "The distance to the next band is the least at one k-point, among the states within 0.1 eV of the edge.", "A density-of-states mass gives the effective density of states at 300 K, and can lie under the conductivity mass where a band isn't parabolic.", "Values are capped at 50 mₑ. A heavier mass is only rough, and the interpolation's noise can make it far too light.", "Coordinates of k are in the reciprocal axes of the conventional cell.", "The remaining notes are on the crystal's structure and ground state.", "In a chromate or an alkali metal's vanadate, the gap in r²SCAN can be too wide, as four were by 15 to 23% in our tests."], "caution": "Some of these results are doubtful; see the notes after them.", "structure": {"cell": {"a": 6.15, "b": 12.471, "c": 8.052, "beta": 119.2}, "sites": [["Na", "4e", 0.1032, 0.1429, 0.4214], ["Na", "4e", 0.258, 0.0762, 0.0683], ["V", "4e", 0.4131, 0.7176, 0.6227], ["P", "4e", 0.2159, 0.6116, 0.8051], ["O", "4e", 0.0793, 0.5067, 0.7443], ["O", "4e", 0.0983, 0.6961, 0.6429], ["O", "4e", 0.2291, 0.6543, 0.9899], ["O", "4e", 0.3129, 0.2259, 0.2619], ["O", "4e", 0.4062, 0.6448, 0.453], ["O", "4e", 0.4815, 0.608, 0.8231]], "relaxed_in": "r²SCAN", "starting_structure": "a measured one from the Crystallography Open Database"}, "values": {"electron_mass_mₑ": 35, "electron_masses_by_direction_mₑ": {"along b": 19, "at 6° from c": 40, "at 6° from the normal to the bc plane": "over 50"}, "electron_density_of_states_mass_mₑ": 22, "effective_density_of_conduction_states_at_300_K_per_cm3": 2.6e+21, "conduction_bottom_at": "Γ", "distance_to_the_next_conduction_band_eV": 0.0, "hole_mass_mₑ": 7.9, "hole_masses_by_direction_mₑ": {"at 10° from c": 4.7, "at 10° from the normal to the bc plane": 9.4, "along b": 16}, "hole_density_of_states_mass_mₑ": 6.9, "effective_density_of_valence_states_at_300_K_per_cm3": 4.6e+20, "valence_top_at": "zone-boundary point k = (0.5, 0, 0)", "distance_to_the_next_valence_band_eV": 0.0}, "ground_state": {"method": "r²SCAN", "program": "dft", "energy_above_hull_meV_per_atom": 0, "magnetic_order": "none"}, "notes_on_the_results": {"notes": ["The conduction band comes within 0.02 eV of its bottom at the zone-boundary point k = (0.5, 0, 0) too.", "Electrons, whose edge lies at Γ: 18.6 mₑ along b, 39.7 at 6° from c and 150 at 6° from the normal to the bc plane, with a harmonic mean of 35.0. Their band comes within 0.02 eV of that edge at the zone-boundary point k = (0.5, 0, 0), where the gap counts as direct. Their density-of-states mass, with all bands and valleys, is 21.9 mₑ. At the edge's own wavevector, the next band lies 0.05 eV higher. Among the states within 0.1 eV of the edge, that vertical distance falls to zero."], "on_the_method": {"known_error": "We have no test on bands as narrow as its electrons' and holes', whose masses depend strongly on the functional, and whose real carriers often hop as small polarons."}}, "run_times": {"this_property": ["r²SCAN single point with band energies, 4 runs (40 atoms, 18 k-points): from 15 s (bands at 38 k-points) to 2.6 min (bands at 320 k-points) on 16 vCPUs (AMD EPYC), summing to 5.3 min.", "r²SCAN single point with band energies (40 atoms, 18 k-points, bands at 1 k-point): 22 s on 4 vCPUs (AMD EPYC).", "BoltzTraP2, band interpolation and Boltzmann transport (40 atoms, 18 bands, 221 irreducible k-points): 5 s on 4 vCPUs (AMD EPYC).", "Together these used 87 vCPU-minutes."]}}